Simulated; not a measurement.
{"formula": "TlBiIn2Br6", "space_group": "P2_1/c", "property": "orbital make-up of the electronic states", "method": {"name": "r²SCAN+rVV10, with Löwdin's projections of the states", "program": "our DFT code", "known_error": "In our tests on 61 crystals, our DFT code and VASP agreed within 0.05 eV on a centre and 1 point on a share nine times in ten, but another choice of orbitals often changes a share by 10 to 60% of itself, and typically moves a centre by 0.1 eV, or by 0.3 for an early metal's d and 0.7 for a metal's p."}, "notes": ["Our DFT code projects the states on free atoms' orbitals, made orthogonal by Löwdin's method, and our own script averages over energy, so counts and shares are approximate.", "A shell's centre is the mean energy of the middle 80% of its filled states, over all its element's atoms, and its marks are the means around their 10% and 90% points. Its count includes its share of the bonds, so a formally empty shell has one too.", "Energies are from the valence-band top, and states are counted down to −17 eV. A shell may have gaps between its marks, so its centre is a mean and needn't be a level. Weight in a distant band can pull a mark far out, and the centre too.", "The shares of the highest filled and the lowest empty state are means over any states that are degenerate with them. Those within 0.3 eV can differ, since a flatter band nearby can outweigh that state.", "The rest of the states lies in shells that aren't named, such as most elements' outer s, or in no orbital, as between the atoms.", "These states are calculated without spin–orbit coupling, which would split Bi 6p, Br 4p, In 5p and Tl 6p.", "The remaining notes are on the crystal's structure and ground state.", "Without spin–orbit coupling, the gap in r²SCAN+rVV10 of a compound of Pb, Bi or Po can be far wider than the real one, as it is in PbTe and Bi₂Te₃.", "With spin–orbit coupling a gap in r²SCAN+rVV10 is usually too narrow, so it needn't be nearer the real one than the gap without."], "structure": {"cell": {"a": 7.248, "b": 8.727, "c": 12.582, "beta": 119.98}, "sites": [["Tl", "2a", 0, 0, 0], ["Bi", "2d", 0.5, 0, 0.5], ["In", "4e", 0.1936, 0.0906, 0.7434], ["Br", "4e", 0.1186, 0.1577, 0.4522], ["Br", "4e", 0.2827, 0.7123, 0.4204], ["Br", "4e", 0.4239, 0.0726, 0.2594]], "relaxed_in": "r²SCAN+rVV10", "starting_structure": "a calculated one from the Alexandria database"}, "values": {"filled_shells": {"Tl 6s": {"electrons_per_atom": 1.9, "centre_eV": -4.02, "lower_mark_eV": -5.3, "upper_mark_eV": -0.9}, "Tl 6p": {"electrons_per_atom": 0.8, "centre_eV": null, "lower_mark_eV": null, "upper_mark_eV": -1.7}, "Bi 6s": {"electrons_per_atom": 2.0, "centre_eV": -10.12, "lower_mark_eV": -13.3, "upper_mark_eV": -3.6}, "Bi 6p": {"electrons_per_atom": 2.0, "centre_eV": null, "lower_mark_eV": null, "upper_mark_eV": -2.9}, "In 5s": {"electrons_per_atom": 1.9, "centre_eV": -2.31, "lower_mark_eV": -4.5, "upper_mark_eV": -0.2}, "In 5p": {"electrons_per_atom": 0.8, "centre_eV": null, "lower_mark_eV": null, "upper_mark_eV": -1.4}, "Br 4p": {"electrons_per_atom": 5.4, "centre_eV": -2.34, "lower_mark_eV": -4.2, "upper_mark_eV": -1.1}}, "shares_within_0.3_eV_of_the_valence_band_top_percent": {"Br 4p": 49, "In 5s": 44, "In 5p": 2, "Tl 6s": 1, "Bi 6p": 1, "Bi 6s": 1, "Tl 6p": 1, "the rest": 1}, "shares_within_0.3_eV_of_the_conduction_band_bottom_percent": {"Bi 6p": 36, "In 5p": 21, "Tl 6p": 19, "Br 4p": 12, "In 5s": 2, "the rest": 10}, "shares_of_the_highest_filled_state_percent": {"Br 4p": 49, "In 5s": 46, "In 5p": 2, "Bi 6s": 1, "the rest": 1}, "shares_of_the_lowest_empty_state_percent": {"Bi 6p": 32, "In 5p": 24, "Tl 6p": 21, "Br 4p": 10, "In 5s": 3, "the rest": 11}}, "ground_state": {"method": "r²SCAN+rVV10", "program": "our DFT code", "energy_above_hull_meV_per_atom": 77, "magnetic_order": "none"}, "notes_on_the_results": {"notes": ["Part of Tl 6p lies far down, among the s bands, which pull its lower mark down to −14.7 eV, and can pull its centre too, which comes out at −4.75 eV, so neither is given as a value.", "Part of Bi 6p lies far down, among the s bands, which pull its lower mark down to −12.9 eV, and can pull its centre too, which comes out at −4.63 eV, so neither is given as a value.", "Part of In 5p lies far down, among the s bands, which pull its lower mark down to −14.8 eV, and can pull its centre too, which comes out at −4.49 eV, so neither is given as a value."]}, "run_times": {"this_property": ["Our DFT code, r²SCAN+rVV10 single point with density of states (20 atoms, 36 k-points, 280-point k-mesh for the density of states): 86 s on 16 vCPUs (Intel Xeon)."]}}